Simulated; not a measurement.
{"formula": "Ag2MgCrF7", "space_group": "Imma", "property": "refractive index and optical absorption", "method": {"name": "r²SCAN+U by independent particles, moved to HSE06's gap, without excitons, local fields, phonons or spin–orbit coupling", "program": "dft", "known_error": "We have no test on magnets, and in our tests on 54 other crystals with direct gaps over 1.2 eV, it missed the refractive index measured below the gap by 3% on average."}, "notes": ["In a magnet one shift for all transitions is crude, and those within an ion's own shell, which colour many such crystals, are missing.", "The onsets share the error of HSE06's gap. In our tests on 44 magnetic insulators of 3d metals, HSE06 missed the measured gap, mostly an edge of absorption, by 0.7 eV on average, and was usually too wide.", "The remaining notes are on the crystal's structure and ground state.", "In our tests on five chlorides and bromides, the gap in r²SCAN with a U was up to 1.5 eV too narrow. We have tested no fluoride, whose gap may be several eV too narrow.", "r²SCAN+U can choose the wrong magnetic order, or give one to a crystal that really has none."], "caution": "The crystal's structure or ground state is in some doubt; see the notes after the results.", "values": {"refractive_index_at_long_wavelengths": 1.59, "electronic_permittivity": 2.52, "refractive_index_at_589_nm": 1.6, "refractive_index_at_589_nm_by_polarisation": {"along a": 1.6, "along b": 1.6, "along c": 1.61}, "birefringence_at_long_wavelengths": 0.007, "birefringence_at_589_nm": 0.009, "abbe_number": 51, "onset_of_direct_absorption_at_1_per_μm_eV": 4.85, "onset_above_band_gap_eV": 0.9, "onset_of_direct_absorption_at_10_per_μm_eV": 5.9, "direct_absorption_at_589_nm_per_μm": 0, "efficiency_of_an_ideal_solar_cell_0.5_μm_thick_by_direct_absorption_percent": 0.0}, "structure": {"cell": {"a": 7.281, "b": 10.237, "c": 7.663}, "sites": [["Ag", "4a", 0, 0, 0], ["Ag", "4c", 0.25, 0.25, 0.25], ["Mg", "4d", 0.25, 0.25, 0.75], ["Cr", "4b", 0, 0, 0.5], ["F", "4e", 0, 0.25, 0.8421], ["F", "8h", 0, 0.0929, 0.2818], ["F", "16j", 0.1912, 0.1148, 0.573]], "relaxed_in": "r²SCAN+U (U = 1 eV on Cr)", "starting_structure": "a guess, made by putting other elements into another crystal's structure, and relaxing or resizing it with learned potentials"}, "ground_state": {"method": "r²SCAN+U", "program": "dft", "energy_above_hull_meV_per_atom": 0, "magnetic_order": "antiferromagnetic", "kind_of_order_is_decided_in_this_method": false}, "notes_on_the_results": {"notes": ["Every transition is moved up by 1.59 eV, which makes the least direct gap 3.96 eV, as in HSE06. That is also its band gap.", "The transition across r²SCAN+U's least direct gap, at Γ, is forbidden or nearly so: its Kane energy 2|p|²/m is under 0.01 eV. No transition at that point up to 3.0 eV higher has a mean Kane energy of 1 eV.", "Direct absorption that is under 1 per μm, but can still matter in a thick piece, begins at the least direct gap of 3.96 eV.", "Some polarisation reaches 1 per μm at 4.66 eV, and at 5.08 eV all of them do, a spread of 0.42 eV. By axis, it is first reached at 5.08 eV along a, 4.98 eV along b and 4.66 eV along c.", "Up to 11 eV, the mean ε₂, smoothed by 0.1 eV, has peaks of 0.69 at 6.1 eV and 3.0 at 10.3 eV.", "The remaining notes are on the crystal's structure and ground state.", "The magnetic order is undecided, since the lowest states are too close to rank with confidence.", "The gap depends on the order: in r²SCAN+U and on the same k-points, another state, with a net moment of 3.0 μB per formula unit, has a gap that is 0.17 eV narrower."]}, "run_times": {"this_property": ["HSE06 single point with band energies (22 atoms, 3×3×3 k-mesh, bands at 6 k-points, spin-polarised): 51 s on 16 vCPUs (AMD EPYC).", "r²SCAN+U single point with independent-particle optics (22 atoms, 5×5×5 k-mesh, 184 bands, k·p interpolation between the k-points, spin-polarised): 70 s on 16 vCPUs (AMD EPYC).", "r²SCAN+U single point with independent-particle optics (22 atoms, 5×5×5 k-mesh, 1 k-point for the optics, 41 empty bands, spin-polarised): 44 s on 16 vCPUs (AMD EPYC).", "Together these used 44 vCPU-minutes."]}}